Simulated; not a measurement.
{"formula": "Li2Mn2OF6", "space_group": "P-1", "property": "electric field gradients and quadrupole couplings", "method": {"name": "r²SCAN+U (U = 1.7 eV on Mn)", "program": "dft", "known_error": "In our tests on 74 crystals, none a known magnet or with a U, 83 quadrupole couplings lay typically 10% from the measured ones, but small ones can be far off, and in four salts with nearly degenerate d orbitals Fe's Mössbauer splittings were mostly 1.6 to 3 times too large."}, "notes": ["The gradients are for atoms at rest. Vzz is the tensor's principal value of largest size. A coupling is the size of eQVzz/h, for the isotope's tabulated quadrupole moment Q (Stone, IAEA, INDC(NDS)-0833, 2021). A site's number counts its element's sites in the structure's order.", "The gradients are those of the magnetic state, whose order, uneven filling of the orbitals or slight distortion can give a site a gradient or an asymmetry that the structure's symmetry forbids. Where it makes a site's atoms differ, the largest is given. An NQR line leaves out the hyperfine field of that order, which would split it.", "The remaining notes are on the crystal's structure and ground state.", "In our tests on five chlorides and bromides, the gap in r²SCAN with a U was up to 1.5 eV too narrow. We have tested no fluoride, whose gap may be several eV too narrow.", "r²SCAN+U can choose the wrong magnetic order, or give one to a crystal that really has none."], "caution": "Some of these results are doubtful; see the notes after them.", "values": {"sites": {"Li1": {"Vzz_1e21_V_per_m2": 0.102, "asymmetry": 0.18, "isotope": "7Li", "quadrupole_coupling_size_MHz": 0.099, "highest_NQR_line_MHz": 0.05}, "Li2": {"Vzz_1e21_V_per_m2": 0.066, "asymmetry": 0.87, "isotope": "7Li", "quadrupole_coupling_size_MHz": 0.064, "highest_NQR_line_MHz": 0.036}, "Mn1": {"Vzz_1e21_V_per_m2": -2.41, "asymmetry": 0.41, "Vzz_axis": "at 78° to its shortest bond (to F)", "isotope": "55Mn", "quadrupole_coupling_size_MHz": 19.2, "highest_NQR_line_MHz": 5.59}, "Mn2": {"Vzz_1e21_V_per_m2": -3.56, "asymmetry": 0.68, "Vzz_axis": "at 81° to its shortest bond (to F)", "isotope": "55Mn", "quadrupole_coupling_size_MHz": 28.4, "highest_NQR_line_MHz": 7.92}, "O": {"Vzz_1e21_V_per_m2": -4.55, "asymmetry": 0.6, "isotope": "17O", "quadrupole_coupling_size_MHz": 2.82, "highest_NQR_line_MHz": 0.797}, "F1": {"Vzz_1e21_V_per_m2": 9.95, "asymmetry": 0.32}, "F2": {"Vzz_1e21_V_per_m2": -4.74, "asymmetry": 0.22}, "F3": {"Vzz_1e21_V_per_m2": 8.26, "asymmetry": 0.02}, "F4": {"Vzz_1e21_V_per_m2": 9.46, "asymmetry": 0.3}, "F5": {"Vzz_1e21_V_per_m2": 8.42, "asymmetry": 0.82}, "F6": {"Vzz_1e21_V_per_m2": 7.31, "asymmetry": 0.88}}}, "structure": {"cell": {"a": 5.554, "b": 6.911, "c": 7.248, "alpha": 62.91, "beta": 71.89, "gamma": 79.35}, "sites": [["Li", "2i", 0.1865, 0.1082, 0.2894], ["Li", "2i", 0.2913, 0.6314, 0.5799], ["Mn", "2i", 0.1611, 0.0836, 0.7795], ["Mn", "2i", 0.2777, 0.6369, 0.093], ["O", "2i", 0.0002, 0.8192, 0.998], ["F", "2i", 0.0788, 0.3977, 0.259], ["F", "2i", 0.1875, 0.783, 0.3099], ["F", "2i", 0.2147, 0.9637, 0.5784], ["F", "2i", 0.3396, 0.3316, 0.5934], ["F", "2i", 0.4265, 0.5269, 0.8362], ["F", "2i", 0.4798, 0.8775, 0.8903]], "relaxed_in": "r²SCAN+U (U = 1.7 eV on Mn)", "starting_structure": "a calculated one from the Materials Project"}, "ground_state": {"method": "r²SCAN+U", "program": "dft", "energy_above_hull_meV_per_atom": 23, "magnetic_order": "ferromagnetic", "kind_of_order_is_decided_in_this_method": false}, "notes_on_the_results": {"notes": ["By Löwdin's projections, Mn1's d orbitals hold 4.95 electrons, and dxy + dx²−y² − (dxz + dyz)/2 − dz² is −0.40, with z along the axis of Vzz; Mn2's d orbitals hold 4.91 electrons, and dxy + dx²−y² − (dxz + dyz)/2 − dz² is −0.44, with z along the axis of Vzz. These counts move charge from anions to cations, so they compare only between sites with like neighbours, and to about 0.03 electron. A positive imbalance makes Vzz more positive, but uneven p orbitals, which aren't counted, often outweigh it.", "Where the asymmetry is near 1, Vzz's sign and axis say little.", "The remaining notes are on the crystal's structure and ground state.", "Learned potentials relaxed some other structures of this formula and put them higher, and DFT didn't calculate them, so one may still be lower.", "The magnetic order is undecided, since the lowest states are too close to rank with confidence.", "The electrons with a U may settle in several states, and this is the lowest that a search found in this cell."]}, "run_times": {"this_property": ["r²SCAN+U single point with electric field gradients (22 atoms, 256 k-points, spin-polarised): 39 s on 16 vCPUs (AMD EPYC).", "r²SCAN+U single point (22 atoms, 256 k-points, spin-polarised): 89 s on 16 vCPUs (Intel Xeon).", "Together these used 34 vCPU-minutes."]}}